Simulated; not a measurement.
{"formula": "NaLiPu2Br8", "space_group": "P2/m", "property": "magnetic ground state among collinear orders", "method": {"name": "r²SCAN+U (U = 1 eV on Pu)", "program": "dft", "known_error": "Our tests don't give its error for the magnetic order of a compound of Np or Pu, and it can choose the wrong order, or give one to a crystal that really has none."}, "notes": ["The moments are spins alone, and a site's is that within a sphere whose radius is about 0.4 of its atom's shortest bond.", "A label such as Br1 counts that element's sites, in the structure's order.", "The values with spin–orbit coupling rest on a further run, with no atom moved and the spins started along c. All the others leave it out. A small change in an actinide's spin doesn't show that the coupling matters little.", "The moments on plutonium are the spins alone, without the orbital moment, which opposes the spin and is usually as large or larger. The real moments on plutonium, and their order, may be quite different, or they may vanish. With five 5f electrons plutonium's real moment is about 1 μB at most, and with six it is zero, so a larger spin here doesn't mean a larger real moment.", "With spin–orbit coupling a gap in r²SCAN+U is usually too narrow, so it needn't be nearer the real one than the gap without."], "caution": "Some of these results are doubtful; see the notes after them.", "values": {"magnetic_order": "antiferromagnetic", "kind_of_order_is_decided_in_this_method": false, "net_moment_μB_per_formula_unit": 0.0, "site_moments_μB": {"Pu": [4.8, -4.8], "Br1": [0.03, -0.03], "Br2": [0.03, -0.03]}, "with_spin_orbit": {"sizes_of_spin_moments_μB": {"Pu": 4.63}}, "without_it_on_the_same_k_points": {"sizes_of_spin_moments_μB": {"Pu": 4.8}}, "list_of_orders": [{"order": "the ground state's order (spins opposed in none of the Pu–Pu pairs at 4.30 Å, none at 4.44 Å, all at 6.59 Å and none at 6.89 Å)", "energy_meV_per_magnetic_atom": -0.4}, {"order": "spins opposed in none of the Pu–Pu pairs at 4.30 Å, none at 4.44 Å, none at 6.59 Å and all at 6.89 Å", "energy_meV_per_magnetic_atom": -0.4}, {"order": "parallel spins", "energy_meV_per_magnetic_atom": 0}, {"order": "spins opposed in none of the Pu–Pu pairs at 4.30 Å, none at 4.44 Å, all at 6.59 Å and all at 6.89 Å", "energy_meV_per_magnetic_atom": 0.1}, {"order": "spins opposed in all of the Pu–Pu pairs at 4.30 Å, none at 4.44 Å, all at 6.59 Å and none at 6.89 Å", "energy_meV_per_magnetic_atom": 0.5}]}, "structure": {"cell": {"a": 6.595, "b": 8.74, "c": 6.886, "beta": 93.39}, "sites": [["Na", "1a", 0, 0, 0], ["Li", "1b", 0, 0.5, 0], ["Pu", "2l", 0.5, 0.2538, 0.5], ["Br", "2m", 0.2735, 0, 0.6596], ["Br", "2n", 0.2679, 0.5, 0.6658], ["Br", "4o", 0.2258, 0.2641, 0.1668]], "relaxed_in": "r²SCAN+U (U = 1 eV on Pu)", "starting_structure": "a calculated one from the Alexandria database"}, "ground_state": {"method": "r²SCAN+U", "program": "dft", "energy_above_hull_meV_per_atom": 29}, "notes_on_the_results": {"notes": ["By their coarse meshes of k-points, the list's energies can be several meV off.", "The lowest orders that were compared lie within 1 meV per magnetic atom of each other, so in this method the crystal would order only below about 10 K, if at all, unless other pairs of spins couple more strongly.", "The magnetic order is undecided, since the lowest states are too close to rank with confidence. One of them has a net moment of 10.0 μB per formula unit, and the values are for another. Spins are parallel out to 4.44 Å, and opposed in all of the Pu–Pu pairs at 6.59 Å and in none at 6.89 Å. The spins form alternating (100) layers, 6.6 Å apart.", "This is the lowest state found from 16 collinear starts. The list's distances and energies, per Pu, are from rougher runs with fewer k-points, on the structure relaxed from parallel spins. With the full k-points, and relaxed only where that promised a gain, this state lies 0.4 meV per Pu below parallel spins. Relaxing this order promised next to no gain, so its structure is the one to which the parallel start relaxed. In the rougher runs, an opposed order at +1.4 meV per Pu has a gap in r²SCAN+U that is 0.17 eV wider than parallel spins'. The list leaves out further states, from +0.3 up.", "An order of the f orbitals shifts atoms by up to 0.02 Å, which is averaged out in the structure that is given.", "The electrons with a U may settle in several states, and this is the lowest that a search found in this cell. The orbitals with a U have less symmetry than the starting structure, and the atoms were free to follow."]}}